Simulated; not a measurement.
{"formula": "La4PTeS2", "space_group": "P2/m", "property": "relaxed structure and formation energy", "method": {"name": "r²SCAN+rVV10", "program": "dft"}, "notes": ["A learned potential took the relaxation's first steps, and DFT finished it. No distortion of lower symmetry was looked for, except any that an order of spins or orbitals brings, so the crystal may be unstable against one.", "The values with spin–orbit coupling rest on a further run, with no atom moved. All the others leave it out.", "The hull is built from a list of measured and predicted phases of these elements, in the same method. Most of those were relaxed by a learned potential and then loosely by DFT, which in a few left the potential's cell as it was.", "The states at the Fermi level are averaged over about 0.1 eV.", "A label such as La1 counts that element's sites, in the structure's order.", "The formation energy is relative to double hcp La, black P (measured enthalpies usually start from red P or else from white P, which lies higher), trigonal Te and orthorhombic S₈.", "Our list of phases has no other structure of this formula, so none was compared."], "structure": {"cell": {"a": 7.373, "b": 4.26, "c": 7.528, "beta": 109.21}, "sites": [["La", "2m", 0.2698, 0, 0.7766], ["La", "2n", 0.2554, 0.5, 0.2335], ["P", "1a", 0, 0, 0], ["Te", "1f", 0, 0.5, 0.5], ["S", "1e", 0.5, 0.5, 0], ["S", "1g", 0.5, 0, 0.5]], "relaxed_in": "r²SCAN+rVV10", "before_relaxation": {"source": "a calculated one from the Alexandria database", "space_group": "P2/m", "cell": {"a": 7.393, "b": 4.265, "c": 7.541, "beta": 109.08}, "sites": [["La", "2m", 0.2701, 0, 0.7772], ["La", "2n", 0.255, 0.5, 0.2331], ["P", "1a", 0, 0, 0], ["Te", "1f", 0, 0.5, 0.5], ["S", "1e", 0.5, 0.5, 0], ["S", "1g", 0.5, 0, 0.5]]}}, "values": {"formation_energy_eV_per_atom": -2.148, "energy_above_hull_meV_per_atom": 43, "cohesive_energy_eV_per_atom": 5.79, "band_gap_eV": 0.0, "states_at_fermi_level_per_eV_per_atom": 0.44, "unenhanced_sommerfeld_coefficient_mJ_per_K2_per_mol_of_atoms": 1.03, "density_g_per_cm3": 5.79, "volume_Å3_per_atom": 27.91, "magnetic_order": "none", "formation_energy_with_spin_orbit_eV_per_atom": -2.147, "band_gap_with_spin_orbit_eV": 0.0, "states_at_fermi_level_with_spin_orbit_per_eV_per_atom": 0.44, "dimensions_of_bonding": 3, "is_polar": false, "nearest_neighbours_Å": {"La–S": 2.89, "La–P": 3.0, "La–Te": 3.17}, "neighbours": {"La1": "3 S (2 at 2.89 and 1 at 3.09 Å), 1 P at 3.00 Å, 2 Te at 3.18 Å and 1 La at 3.91 Å [LaS₃PTe₂ octahedron, angles 84 to 95°]", "La2": "3 S (1 at 2.90 and 2 at 3.07 Å), 2 P at 3.00 Å and 1 Te at 3.17 Å [LaS₃P₂Te octahedron, angles 86 to 93°]", "P": "6 La at 3.00 Å", "Te": "6 La (2 at 3.17 and 4 at 3.18 Å)", "S1": "6 La (4 at 2.89 and 2 at 2.90 Å)", "S2": "6 La (4 at 3.07 and 2 at 3.09 Å)"}, "lowest_mixture_of_other_formulas": [{"formula": "La8P3Te4S", "space_group": "R-3m", "share_of_atoms": 0.5, "formation_energy_eV_per_atom": -1.978, "structure_is_from": "Alexandria"}, {"formula": "La6PS5", "space_group": "C2/m", "share_of_atoms": 0.375, "formation_energy_eV_per_atom": -2.383, "structure_is_from": "Alexandria"}, {"formula": "LaS", "space_group": "Fm-3m", "share_of_atoms": 0.125, "formation_energy_eV_per_atom": -2.466, "structure_is_from": "the Materials Project"}], "energy_above_that_mixture_meV_per_atom": 43}, "notes_on_the_results": {"notes": ["Through its 1 P, 2 Te and 3 S, La1 shares edges with 12 La, and corners with 6 La (La–S/P/Te–La 180°). Through its 2 P, 1 Te and 3 S, La2 shares edges with 12 La, and corners with 6 La (La–S/P/Te–La 180°).", "No lower state came from starting with parallel spins."], "on_the_method": {"known_error": "On compounds with a large volume per atom in our tests, it missed measured formation enthalpies by 0.06 eV per atom and volumes by 1.7% on average. Its competing phases and elements may have used any of our builds. Put on one zero, their energies agreed within 0.13 meV per atom in nine of ten, but about one magnetic run in fifty ended in another state."}}, "run_times": {"relaxation_and_ground_state": ["The learned potential PET-MAD, first guess at the structure, which DFT may not use (8 atoms): 16 s on 4 vCPUs (AMD EPYC).", "r²SCAN+rVV10 single point, 2 runs (8 atoms): 12 s (48 k-points, spin-polarised) and 12 s (128 k-points, light settings) on 4 vCPUs (AMD EPYC).", "r²SCAN+rVV10 single point, 3 runs (8 atoms): from 7 s (128 k-points, spin-polarised, light settings) to 13 s (384 k-points) on 16 vCPUs (AMD EPYC), summing to 28 s.", "r²SCAN+rVV10 relaxation (8 atoms, 168 k-points, 5 steps): 14 s on 16 vCPUs (AMD EPYC).", "r²SCAN+rVV10 single point with band energies (8 atoms, 224 k-points, bands at 311 k-points): 14 s on 16 vCPUs (AMD EPYC).", "r²SCAN+rVV10 single point with density of states (8 atoms, 80 k-points, 640-point k-mesh for the density of states): 10 s on 16 vCPUs (AMD EPYC).", "r²SCAN+rVV10+SOC single point with density of states (8 atoms, 80 k-points, 640-point k-mesh for the density of states): 30 s on 16 vCPUs (AMD EPYC).", "Together these used 28 vCPU-minutes."]}}